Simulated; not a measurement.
{"formula": "Hf2NbTe", "space_group": "P4/mmm", "property": "orbital make-up of the electronic states", "method": {"name": "r²SCAN, with Löwdin's projections of the states", "program": "our DFT code", "known_error": "In our tests on 61 crystals, our DFT code and VASP agreed within 0.05 eV on a centre and 1 point on a share nine times in ten, but another choice of orbitals often changes a share by 10 to 60% of itself, and typically moves a centre by 0.1 eV, or by 0.3 for an early metal's d and 0.7 for a metal's p."}, "notes": ["Our DFT code projects the states on free atoms' orbitals, made orthogonal by Löwdin's method, and our own script averages over energy, so counts and shares are approximate.", "A shell's centre is the mean energy of the middle 80% of its filled states, over all its element's atoms, and its marks are the means around their 10% and 90% points. Its count includes its share of the bonds, so a formally empty shell has one too.", "Energies are from the Fermi level, and states are counted down to −17 eV. A shell may have gaps between its marks, so its centre is a mean and needn't be a level. Weight in a distant band can pull a mark far out, and the centre too.", "Densities of states are of both spins, and are converged to about 5%, except beside narrow peaks and in dips. Those at the Fermi level are averaged over about 0.1 eV, so beside a steep edge they take in its tail.", "The rest of the states lies in shells that aren't named, such as most elements' outer s, or in no orbital, as between the atoms. Most metals' empty p shells aren't projected on, so their neighbours' counts and shares take in part of that weight.", "These states are calculated without spin–orbit coupling, which would split Hf 5d and Te 5p."], "structure": {"cell": {"a": 3.658, "c": 6.223}, "sites": [["Hf", "2g", 0, 0, 0.2402], ["Nb", "1c", 0.5, 0.5, 0], ["Te", "1d", 0.5, 0.5, 0.5]], "relaxed_in": "r²SCAN", "starting_structure": "a calculated one from the Alexandria database"}, "values": {"filled_shells": {"Hf 5d": {"electrons_per_atom": 3.1, "centre_eV": -2.11, "lower_mark_eV": -6.3, "upper_mark_eV": -0.4}, "Nb 4d": {"electrons_per_atom": 4.5, "centre_eV": -1.6, "lower_mark_eV": -3.7, "upper_mark_eV": -0.5}, "Te 5s": {"electrons_per_atom": 1.6, "centre_eV": -13.19, "lower_mark_eV": -13.9, "upper_mark_eV": -9.6}, "Te 5p": {"electrons_per_atom": 4.2, "centre_eV": -5.04, "lower_mark_eV": -6.8, "upper_mark_eV": -2.4}}, "states_at_the_fermi_level_per_eV_per_atom": 0.64, "mean_states_per_eV_per_atom_in_ranges_from_the_fermi_level": {"−1.5 to 0 eV": 1.0, "−0.3 to 0 eV": 0.69, "0 to 0.3 eV": 0.56, "0 to 1.5 eV": 0.66}, "shares_at_the_fermi_level_percent": {"Hf 5d": 48, "Nb 4d": 33, "Te 5p": 4, "Te 5s": 2, "the rest": 13}, "states_at_the_fermi_level_per_eV_per_atom_of_its_element": {"Hf 5d": 0.61, "Nb 4d": 0.84, "Te 5s": 0.057, "Te 5p": 0.097}}, "ground_state": {"method": "r²SCAN", "program": "our DFT code", "energy_above_hull_meV_per_atom": 94, "magnetic_order": "none"}, "notes_on_the_results": {"notes": ["Within 1.5 eV of the Fermi level the density of states, per eV and atom and averaged over about 0.1 eV, is highest (1.53) at −1.10 eV. It stays above half of that from −1.68 to −0.48 eV, which reaches beyond those 1.5 eV. Within 1.5 eV of the Fermi level it is lowest (0.40) at +0.60 eV."]}, "run_times": {"this_property": ["Our DFT code, r²SCAN single point with density of states (4 atoms, 600 k-points, 3,564-point k-mesh for the density of states): 26 s on 4 vCPUs (AMD EPYC)."]}}